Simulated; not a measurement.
{"formula": "Hg3GeO2F6", "space_group": "P-3m1", "property": "refractive index and optical absorption", "method": {"name": "r²SCAN+rVV10 by independent particles, moved to HSE06's gap, without excitons, local fields, phonons or spin–orbit coupling", "program": "dft", "known_error": "In our tests on 54 crystals with direct gaps over 1.2 eV, it missed the refractive index measured below the gap by 3% on average, while Abbe numbers were about a quarter too high, and absorption near the edge was often only half the measured."}, "notes": ["Local fields would lower the index and the absorption most for light polarised perpendicular to its layers. In our tests on four layered semiconductors, that index less the one within the layers was 0.2 to 0.6 too high, so a large birefringence may be half the real one, and a small one many times too small or of the wrong sign. If p, d or f levels of Hg form a band edge, spin–orbit coupling mixes them, which can brighten a weak or forbidden transition, though not one that parity forbids, and can shrink the spread between polarisations.", "The onsets share the error of HSE06's gap. In our tests on 31 oxides and halides of Zn, Cd, Ga, In, Ge, Sn or Sb, HSE06's gap was nearly always narrower than the measured one, by 0.55 eV on average.", "The remaining notes are on the crystal's structure and ground state.", "The gap of a halide in r²SCAN+rVV10 is typically 25 to 35% too narrow, by our tests."], "caution": "Some of these results are doubtful; see the notes after them.", "values": {"refractive_index_at_long_wavelengths": 1.72, "electronic_permittivity": 2.97, "refractive_index_at_589_nm": 1.76, "refractive_index_at_589_nm_by_polarisation": {"across c": 1.81, "along c": 1.64}, "birefringence_at_long_wavelengths": 0.16, "birefringence_at_589_nm": 0.178, "abbe_number": 31, "onset_of_direct_absorption_at_1_per_μm_eV": 3.77, "onset_above_band_gap_eV": 0.2, "onset_of_direct_absorption_at_10_per_μm_eV": 5.67, "direct_absorption_at_589_nm_per_μm": 0, "efficiency_of_an_ideal_solar_cell_0.5_μm_thick_by_direct_absorption_percent": 0.4}, "structure": {"cell": {"a": 6.804, "c": 4.783}, "sites": [["Hg", "3e", 0.5, 0, 0], ["Ge", "1b", 0, 0, 0.5], ["O", "2d", "1/3", "2/3", 0.1221], ["F", "6i", 0.1261, 0.8739, 0.7138]], "relaxed_in": "r²SCAN+rVV10", "starting_structure": "a calculated one, made by putting other elements into a structure from the Materials Project or the Crystallography Open Database and relaxing it with the learned potential PET-OMat"}, "ground_state": {"method": "r²SCAN+rVV10", "program": "dft", "energy_above_hull_meV_per_atom": 0, "magnetic_order": "none"}, "notes_on_the_results": {"notes": ["Every transition is moved up by 1.15 eV, which makes the least direct gap 3.70 eV, as in HSE06. The band gap in HSE06 is 3.57 eV, and without phonons nothing is absorbed between the two.", "The transition across r²SCAN+rVV10's least direct gap, at Γ, is forbidden or nearly so: its Kane energy 2|p|²/m is under 0.01 eV. The first transition at that point whose mean Kane energy is 1 eV or more lies 1.99 eV higher.", "Some polarisation reaches 1 per μm at 3.75 eV, and at 3.91 eV all of them do, a spread of 0.15 eV. By axis, it is first reached at 3.75 eV across c and 3.91 eV along c.", "Up to 11 eV, the mean ε₂, smoothed by 0.1 eV, has peaks of 2.7 at 6.2 eV, 3.1 at 6.8 eV, 2.4 at 8.6 eV and 2.8 at 9.8 eV.", "Spin–orbit coupling, which is left out, narrows the least direct gap by 0.21 eV, and may move the onsets by as much."]}, "run_times": {"this_property": ["HSE06 single point with band energies (12 atoms, 60 k-points, bands at 3 k-points): 14 s on 16 vCPUs (AMD EPYC).", "r²SCAN+rVV10 single point with independent-particle optics (12 atoms, 96 k-points, 104 bands, k·p interpolation between the k-points): 35 s on 4 vCPUs (AMD EPYC).", "r²SCAN+rVV10 single point with independent-particle optics (12 atoms, 96 k-points, 1 k-point for the optics, 21 empty bands): 20 s on 4 vCPUs (AMD EPYC).", "Together these used 7.4 vCPU-minutes."]}}